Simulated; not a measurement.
{"series": "Guests as interstitials at the coincidence interface of Al3Sc(111) with Ru(0001)", "what_changes": "the guest", "about": "These values are gathered from the members' own records, and the series may have further members that aren't given here. A pair of members is compared in the methods that have both. The methods disagree on it if two put it in opposite orders, each by more than any stated margin, and it's otherwise too close to tell if one is within that margin. Signs are counted likewise. A percentage is null where the mean size is within the margin. Agreement between methods doesn't show that they're right.", "quantities": [{"quantity": "segregation energy, in eV: the guest's lowest form at the interface less its lowest in the bulk, so negative where it's bound", "methods_and_checks": ["r²SCAN relaxations, from a learned potential's search, with the other methods as single points on those structures, scaled to their own lattices. They're at 0 K, with one guest in a small periodic cell. A guest is kept to its named sort of site, in the bulk too, though it may prefer another. In our tests on 6 cases at interfaces, twice the area moved the lowest segregation energy by 0.04 eV on average (8% of the mean size, and at most 0.11 eV), and the change in the work of separation by 0.07 eV on average (8% of the mean size, and at most 0.18 eV). Harder searches on other potentials found a form over 0.05 eV lower, in the bulk or at the interface, in none of 20 random cases, and on the faces in 4 of 20. None of those tests had a compound wire or SiO2. An added guest in a conducting compound has many forms. Too few measurements could be compared to pass or fail our segregation energies at interfaces. Against the only one, a loosely measured enthalpy at Al's interface with Al₂O₃, r²SCAN bound the guest too weakly, by 57% of the measured size."], "members": [{"member": "H as an interstitial", "r²SCAN": -0.64, "PBEsol": -0.65, "RPBE": -0.61}, {"member": "B as an interstitial", "r²SCAN": -1.38, "PBEsol": -1.4, "RPBE": -1.3}, {"member": "C as an interstitial", "note": "In PBEsol and RPBE, at the interface, there's no value. Another form or spin state lies over 0.05 eV below r²SCAN's lowest there, in those methods.", "r²SCAN": -0.53}, {"member": "N as an interstitial", "r²SCAN": -0.69, "PBEsol": -0.62, "RPBE": -0.59}, {"member": "O as an interstitial", "r²SCAN": -0.55, "PBEsol": -0.53, "RPBE": -0.46}, {"member": "F as an interstitial", "r²SCAN": -0.88, "PBEsol": -0.83, "RPBE": -0.78}], "agreement": {"margin": 0.05, "all methods": {"on_each_member's_sign": {"agree": 5, "disagree": 0}, "on_each_pair's_order": {"agree": 9, "disagree": 0, "too_close_to_tell": 1}}, "PBEsol against r²SCAN": {"on_each_member's_sign": {"agree": 5, "disagree": 0}, "on_each_pair's_order": {"agree": 9, "disagree": 0, "too_close_to_tell": 1}, "mean_difference": 0.022, "mean_absolute_difference_as_percent_of_the_mean_size": 4.1, "mean_absolute_difference_in_changes_between_members_as_percent_of_their_mean_size": 12.6}, "RPBE against r²SCAN": {"on_each_member's_sign": {"agree": 5, "disagree": 0}, "on_each_pair's_order": {"agree": 9, "disagree": 0, "too_close_to_tell": 1}, "mean_difference": 0.08, "mean_absolute_difference_as_percent_of_the_mean_size": 9.7, "mean_absolute_difference_in_changes_between_members_as_percent_of_their_mean_size": 8.4}}}, {"quantity": "change in the ideal work of separation, in eV for each guest, when the interface is parted into two free faces, with the guest on the face of the wire", "methods_and_checks": ["r²SCAN relaxations, from a learned potential's search, with the other methods as single points on those structures, scaled to their own lattices. They're at 0 K, with one guest in a small periodic cell. A guest is kept to its named sort of site, in the bulk too, though it may prefer another. In our tests on 6 cases at interfaces, twice the area moved the lowest segregation energy by 0.04 eV on average (8% of the mean size, and at most 0.11 eV), and the change in the work of separation by 0.07 eV on average (8% of the mean size, and at most 0.18 eV). Harder searches on other potentials found a form over 0.05 eV lower, in the bulk or at the interface, in none of 20 random cases, and on the faces in 4 of 20. None of those tests had a compound wire or SiO2. An added guest in a conducting compound has many forms. This sort missed its lab check, of the sign of a guest's effect on adhesion. With the guest in the lowest form that counted on either face, r²SCAN (in some cases r²SCAN+rVV10) had the right sign in 12 of 13 cases where it lowers a measured adhesion, and in 6 of 11 where it raises one (3 of 11 before we found values on oxides' faces unsound, and stopped counting them). With the guest kept on the wire's face those were 9 of 13 and 9 of 11. Most of the measurements are loose, and a bare face can be far more reactive than a real one."], "members": [{"member": "H as an interstitial", "note": "The clean Al3Sc parts more easily within itself, so this isn't where the joint would break, and its own atoms may also gain by staying on the other face.", "r²SCAN": -0.6, "PBEsol": -0.47}, {"member": "B as an interstitial", "note": "The clean Al3Sc parts more easily within itself, so this isn't where the joint would break, and its own atoms may also gain by staying on the other face.", "r²SCAN": 0.34, "PBEsol": 0.61}, {"member": "C as an interstitial", "note": "In PBEsol and RPBE, at the interface, there's no value. Another form or spin state lies over 0.05 eV below r²SCAN's lowest there, in those methods. The clean Al3Sc parts more easily within itself, so this isn't where the joint would break, and its own atoms may also gain by staying on the other face.", "r²SCAN": -0.14}, {"member": "N as an interstitial", "note": "The clean Al3Sc parts more easily within itself, so this isn't where the joint would break, and its own atoms may also gain by staying on the other face.", "r²SCAN": 0.01, "PBEsol": -0.04}, {"member": "O as an interstitial", "note": "The clean Al3Sc parts more easily within itself, so this isn't where the joint would break, and its own atoms may also gain by staying on the other face.", "r²SCAN": -1.13, "PBEsol": -1.1}, {"member": "F as an interstitial", "note": "The clean Al3Sc parts more easily within itself, so this isn't where the joint would break, and its own atoms may also gain by staying on the other face.", "r²SCAN": -1.68, "PBEsol": -1.64}]}, {"quantity": "change in the ideal work of separation, in eV for each guest, when the interface is parted into two free faces, with the guest on the face of the other material", "methods_and_checks": ["r²SCAN relaxations, from a learned potential's search, with the other methods as single points on those structures, scaled to their own lattices. They're at 0 K, with one guest in a small periodic cell. A guest is kept to its named sort of site, in the bulk too, though it may prefer another. In our tests on 6 cases at interfaces, twice the area moved the lowest segregation energy by 0.04 eV on average (8% of the mean size, and at most 0.11 eV), and the change in the work of separation by 0.07 eV on average (8% of the mean size, and at most 0.18 eV). Harder searches on other potentials found a form over 0.05 eV lower, in the bulk or at the interface, in none of 20 random cases, and on the faces in 4 of 20. None of those tests had a compound wire or SiO2. An added guest in a conducting compound has many forms. This sort missed its lab check, of the sign of a guest's effect on adhesion. With the guest in the lowest form that counted on either face, r²SCAN (in some cases r²SCAN+rVV10) had the right sign in 12 of 13 cases where it lowers a measured adhesion, and in 6 of 11 where it raises one (3 of 11 before we found values on oxides' faces unsound, and stopped counting them). With the guest kept on the wire's face those were 9 of 13 and 9 of 11. Most of the measurements are loose, and a bare face can be far more reactive than a real one."], "members": [{"member": "H as an interstitial", "note": "The clean Al3Sc parts more easily within itself, so this isn't where the joint would break, and its own atoms may also gain by staying on the other face.", "r²SCAN": -0.76, "PBEsol": -0.72, "RPBE": -0.7}, {"member": "B as an interstitial", "note": "The clean Al3Sc parts more easily within itself, so this isn't where the joint would break, and its own atoms may also gain by staying on the other face.", "r²SCAN": -0.59, "PBEsol": -0.45, "RPBE": -0.42}, {"member": "C as an interstitial", "note": "In PBEsol and RPBE, at the interface, there's no value. Another form or spin state lies over 0.05 eV below r²SCAN's lowest there, in those methods. The clean Al3Sc parts more easily within itself, so this isn't where the joint would break, and its own atoms may also gain by staying on the other face.", "r²SCAN": -0.72}, {"member": "N as an interstitial", "note": "The clean Al3Sc parts more easily within itself, so this isn't where the joint would break, and its own atoms may also gain by staying on the other face.", "r²SCAN": -0.12, "PBEsol": -0.23, "RPBE": -0.29}, {"member": "O as an interstitial", "note": "The clean Al3Sc parts more easily within itself, so this isn't where the joint would break, and its own atoms may also gain by staying on the other face.", "r²SCAN": 0.4, "PBEsol": 0.22, "RPBE": 0.28}, {"member": "F as an interstitial", "note": "The clean Al3Sc parts more easily within itself, so this isn't where the joint would break, and its own atoms may also gain by staying on the other face.", "r²SCAN": -0.36, "PBEsol": -0.38, "RPBE": -0.42}], "agreement": {"margin": 0.05, "all methods": {"on_each_member's_sign": {"agree": 5, "disagree": 0}, "on_each_pair's_order": {"agree": 9, "disagree": 0, "too_close_to_tell": 1}}, "PBEsol against r²SCAN": {"on_each_member's_sign": {"agree": 5, "disagree": 0}, "on_each_pair's_order": {"agree": 10, "disagree": 0}, "mean_difference": -0.026, "mean_absolute_difference_as_percent_of_the_mean_size": 22.0, "mean_absolute_difference_in_changes_between_members_as_percent_of_their_mean_size": 28.3}, "RPBE against r²SCAN": {"on_each_member's_sign": {"agree": 5, "disagree": 0}, "on_each_pair's_order": {"agree": 9, "disagree": 0, "too_close_to_tell": 1}, "mean_difference": -0.024, "mean_absolute_difference_as_percent_of_the_mean_size": 26.0, "mean_absolute_difference_in_changes_between_members_as_percent_of_their_mean_size": 30.8}}}]}